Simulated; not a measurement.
{"formula": "K2LiRhBr6", "space_group": "P-3m1", "property": "electric field gradients and quadrupole couplings", "method": {"name": "r²SCAN+rVV10", "program": "dft", "known_error": "In our tests on 74 crystals, 83 quadrupole couplings of various elements lay typically 10% from the measured ones, and within 25% four times in five, though small ones can be far off."}, "notes": ["The gradients are for atoms at rest. Vzz is the tensor's principal value of largest size. A coupling is the size of eQVzz/h, for the isotope's tabulated quadrupole moment Q (Stone, IAEA, INDC(NDS)-0833, 2021).", "The remaining notes are on the crystal's structure and ground state.", "In our tests on compounds of Rh, Ir, Pd, Pt or Au with oxygen or a halogen, the gap in r²SCAN+rVV10 was typically 30 to 50% narrower than HSE06's, which may itself be too wide."], "values": {"sites": {"K": {"Vzz_1e21_V_per_m2": 0.63, "asymmetry": 0.0, "isotope": "39K", "quadrupole_coupling_size_MHz": 0.92, "highest_NQR_line_MHz": 0.46}, "Li": {"Vzz_1e21_V_per_m2": 0.021, "asymmetry": 0.0, "isotope": "7Li", "quadrupole_coupling_size_MHz": 0.02, "highest_NQR_line_MHz": 0.01}, "Rh": {"Vzz_1e21_V_per_m2": 0.75, "asymmetry": 0.0}, "Br": {"Vzz_1e21_V_per_m2": 37.1, "asymmetry": 0.09, "Vzz_axis": "towards a neighbouring Rh", "isotope": "79Br", "quadrupole_coupling_size_MHz": 277, "highest_NQR_line_MHz": 139}}}, "structure": {"cell": {"a": 7.183, "c": 6.324}, "sites": [["K", "2d", "1/3", "2/3", 0.2992], ["Li", "1a", 0, 0, 0], ["Rh", "1b", 0, 0, 0.5], ["Br", "6i", 0.1634, 0.8366, 0.7293]], "relaxed_in": "r²SCAN+rVV10", "starting_structure": "a calculated one, made by putting other elements into a structure from the Materials Project or the Crystallography Open Database and relaxing it with the learned potential PET-OMat"}, "ground_state": {"method": "r²SCAN+rVV10", "program": "dft", "energy_above_hull_meV_per_atom": 6, "magnetic_order": "none"}, "notes_on_the_results": {"notes": ["Among the atoms of Br, Vzz lies along 3 different directions.", "By Löwdin's projections, Br's p orbital along the axis of Vzz holds 1.60 electrons, and the two across it 1.94 each on average. These counts move charge from anions to cations, so they compare only between sites with like neighbours, and to about 0.03 electron. In our tests such counts followed large changes of a gradient, but not always those of about 10%."]}, "run_times": {"this_property": ["r²SCAN+rVV10 single point with electric field gradients (10 atoms, 162 k-points): 20 s on 4 vCPUs (Intel Xeon).", "r²SCAN+rVV10 single point (10 atoms, 162 k-points): 23 s on 4 vCPUs (Intel Xeon).", "Together these used 2.9 vCPU-minutes."]}}